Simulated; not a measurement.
{"formula": "Sr2Pb2GdCu3O8", "space_group": "P4/mmm", "property": "magnetic ordering temperature, exchange couplings and magnons", "method": {"name": "r²SCAN linear response, with a classical Monte Carlo", "program": "The DFT code and UppASD 6.0.2"}, "notes": ["These values belong to the calculated collinear order, which may well not be the real one, and another order would have others.", "The spins are turned slightly, with all the electrons free to relax, and the energy is mapped on E = −Σ J e·e over pairs of unit vectors, so a positive J favours parallel spins.", "The response leaves out the U with which the crystal was relaxed.", "The Curie–Weiss temperature is much rougher than an ordering temperature, and can have the wrong sign where couplings compete.", "A coupling's neighbours are the number of such pairs that an atom of its first site has, on average.", "An element's sites are numbered as they come in the structure.", "The values leave out spin–orbit coupling.", "The remaining notes are on the crystal's structure and ground state.", "In our tests on ten oxides and oxychlorides of divalent Cu, the gap in r²SCAN with a U missed measured ones by 0.4 eV on average, and was from 1.0 too narrow to 0.4 too wide.", "With spin–orbit coupling a gap in r²SCAN+U is usually too narrow, so it needn't be nearer the real one than the gap without.", "r²SCAN+U can choose the wrong magnetic order, or give one to a crystal that really has none.", "Where Cu is beyond divalent, the gap and the moments can be false: r²SCAN with a U gave both to LaCuO₃, whose films are paramagnetic metals (Wang et al., arXiv:2504.07369, 2025)."], "caution": "Some of these results are doubtful; see the notes after them.", "structure": {"cell": {"a": 3.82, "c": 15.845}, "sites": [["Sr", "2g", 0, 0, 0.2205], ["Pb", "2h", 0.5, 0.5, 0.3865], ["Gd", "1a", 0, 0, 0], ["Cu", "1b", 0, 0, 0.5], ["Cu", "2h", 0.5, 0.5, 0.1067], ["O", "2g", 0, 0, 0.3826], ["O", "2h", 0.5, 0.5, 0.2511], ["O", "4i", 0, 0.5, 0.0938]], "relaxed_in": "r²SCAN+U (U = 3 eV on Cu)", "starting_structure": "a calculated one from the Materials Project"}, "values": {"neel_temperature_K": 234, "mean_field_temperature_K": 405, "curie_weiss_temperature_K": -15, "model_keeps_the_order": true, "magnon_bandwidth_meV": 443, "mean_spins_with_what_they_induce_μB": {"Gd": 6.99, "Cu2": 0.64}, "chief_couplings": [{"pair": "Gd–Cu2", "distance_Å": 3.19, "neighbours": 8, "spins": "half opposed", "J_meV": -0.7}, {"pair": "Cu2–Cu2", "distance_Å": 3.38, "neighbours": 1, "spins": "opposed", "J_meV": -2.4}, {"pair": "Cu2–Cu2", "distance_Å": 3.82, "neighbours": 4, "spins": "opposed", "J_meV": -20.7}, {"pair": "Cu2–Cu2", "distance_Å": 5.4, "neighbours": 4, "spins": "parallel", "J_meV": 5.6}, {"pair": "Cu2–Cu2", "distance_Å": 7.64, "neighbours": 4, "spins": "parallel", "J_meV": -4.7}, {"pair": "Cu2–Cu2", "distance_Å": 8.54, "neighbours": 8, "spins": "opposed", "J_meV": -1.3}, {"pair": "Cu2–Cu2", "distance_Å": 10.81, "neighbours": 4, "spins": "parallel", "J_meV": 1.7}, {"pair": "Gd–Gd", "distance_Å": 3.82, "neighbours": 4, "spins": "opposed", "J_meV": -0.4}]}, "measured": ["Measured on Pb2Sr2GdCu3O8 (phase not stated): Néel temperature 2.3 K (Gd sublattice ordering)."], "ground_state": {"method": "r²SCAN+U", "program": "dft", "energy_above_hull_meV_per_atom": 13, "magnetic_order": "antiferromagnetic", "kind_of_order_is_decided_in_this_method": null}, "notes_on_the_results": {"notes": ["In this calculation it is an insulator.", "All of one atom's couplings add up to: Gd +1.68, Cu2 +105 meV. In such a sum each counts as positive where it favours this order. The model fades them out between 7 and 14 Å, and each sum is of the faded ones, though the chief couplings are given whole. In the model, parallel spins lie 66 meV per spin above this order, with the structure held.", "In the model this order is stable against every small turn, so no spiral, canting or other order lies lower.", "In one direction its order has next to no stiffness, since its layers or chains are hardly coupled or since couplings cancel, and a lone layer or chain of such spins never quite orders. So the Monte Carlo's figure is only an estimate: the temperature at which the order spreads across the finite sample that was simulated, or across one of its layers. Whether and where the real crystal orders would depend on its anisotropy and on quantum fluctuations, which are left out.", "The magnons are from linear spin-wave theory without anisotropy, and a softer mode lies below the long waves, so no speed is given for them.", "The response is on a k-mesh of 72 points, with a smearing of 0.05 eV.", "With the same couplings, quantum spins that all had one S would have mean-field and Curie–Weiss temperatures (S + 1)/S times as large as these classical ones. But the model's moments differ in size, and if the real spins do too, no such factor holds.", "On Cu, r²SCAN's magnons are probably too high, as Sr₂CuO₂Cl₂'s are by nearly half.", "The remaining notes are on the crystal's structure and ground state.", "Whether the kind of order is decided isn't given, since it didn't pass our checks.", "The ground state's band edges weren't searched for again with spin–orbit coupling, so its gap with that may be too wide."]}, "run_times": {"this_property": ["r²SCAN single point (32 atoms, 32 k-points, spin-polarised, light settings): 2.4 min on 4 vCPUs (AMD EPYC).", "r²SCAN single point with exchange couplings (32 atoms, 72 k-points, spin-polarised): 5.8 min on 16 vCPUs (Intel Xeon).", "UppASD, classical Heisenberg Monte Carlo temperature scan with the model's ground state and spin waves (6 spins and 400 couplings per cell, supercells of some thousands of spins): 4.5 min on 2 vCPUs (AMD EPYC).", "Together these used 1.9 vCPU-hours."]}}